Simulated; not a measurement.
{"material": "amorphous Sn₅₂Ga₂₄Zn₂₄ oxide", "nominal_atomic_percent": {"Ga": 9.09, "O": 62.12, "Sn": 19.7, "Zn": 9.09}, "how_its_cells_were_made": "The learned potential PET-MAD-S 1.6 cooled 6 melts of about 100 atoms (starting temperature 3000 to 3800 K) at 67 to 83 K/ps, with its pressure corrected to DFT's, to 45% of their starting temperature, and then to 300 K in a few ps. VASP, in r²SCAN+rVV10 without spin, then relaxed each glass's atoms and volume at 0 K. Springs kept the hot anions from pairing. So fast a quench leaves more disorder than a real glass has, and the composition may really crystallise or unmix.", "cells": 6, "density": {"method": "The volume that VASP's r²SCAN+rVV10 gave after the learned potential's quench.", "known_error": "It was 4% from the measured density (root mean square) in 45 oxide glasses and dense films.", "g_per_cm3": 6.16}, "thermal_conductivity": {"method": "Calculated by the harmonic theory of Allen and Feldman, in r²SCAN+rVV10 without spin, by our plane-wave PAW DFT code. That relaxed each cell's atoms again at its volume, to 0.003 eV/Å, and found its force constants by perturbation theory, at 500 eV and Γ. They were interpolated to 4×4×4 wavevectors, with the long-ranged forces of the Born charges. A mode's diffusivity sums its couplings to the others by the heat flux, and we gave that sum's delta function a Gaussian's standard deviation of 1 to 1.1 meV, which is four spacings of the lower half of the modes. The modes have Bose–Einstein statistics, and the structure is frozen at every temperature. Anharmonicity, the long free paths of sound waves, any electrons' heat and a film's interfaces are left out.", "known_error": "It usually reads low, and it failed its check on films. For about 55 bulk oxide glasses at room temperature, it gave a median 0.8 of the measured value, and 0.65 to 1.1 for eight in ten. About a quarter of those were measured as diffusivities, which we multiplied by our own heat capacities. For 19 oxide and nitride films the median was 0.8 too, but that range was 0.5 to 1.6, and it predicted the changes between one laboratory's films no better than assuming none. In–Zn and In–Ga–Zn oxides read 0.45 to 0.75, and no oxide of Hf or Zr could be checked. Other temperatures are nearly unchecked, and the cold values can be much lower still, as Si₃N₄'s was at 100 K.", "numerical_tests": "In tests on three to fourteen oxide cells each, other k-points, a higher cutoff or HSE06 moved the value at 300 K by under 2%. Twice the atoms moved Al₂O₃'s by 2%, and SiO₂'s by −1 ± 8%. VASP's force constants, with our own sum, agreed within 3% in two cells.", "at_300_k_w_per_m_k": 0.815, "its_standard_error_over_the_cells": 0.01, "by_cell_at_300_k_w_per_m_k": {"1": 0.84, "2": 0.774, "3": 0.824, "4": 0.815, "5": 0.834, "6": 0.805}, "thermal_diffusivity_at_300_k_mm2_per_s": 0.319, "by_temperature_w_per_m_k": {"100 K": 0.445, "150 K": 0.594, "200 K": 0.696, "250 K": 0.766, "300 K": 0.815, "400 K": 0.876, "500 K": 0.909, "600 K": 0.928}}, "minimum_thermal_conductivity": {"method": "Cahill and Pohl's formula, for comparison, with the speeds of sound from Voigt's averages of VASP's r²SCAN+rVV10 elastic constants. For those a learned potential proposed how the ions follow a strain.", "known_error": "For about 75 oxides and nitrides, the value at 300 K was a median 1.0 times the measured one, and 0.7 to 1.6 for eight in ten. Such cells' Young's moduli average about a fifth under the measured ones, so the speeds are probably a tenth low.", "longitudinal_and_transverse_speeds_km_per_s": [5.37, 2.75], "at_300_k_w_per_m_k": 1.0, "at_high_temperature_w_per_m_k": 1.1}, "thermodynamics": {"method": "Our harmonic sums over the same r²SCAN+rVV10 modes of our DFT code, at constant volume.", "known_error": "They weren't checked against measurements. They leave out anharmonicity, expansion, the glass transition and the configurational entropy.", "heat_capacity_j_per_g_k": {"100 K": 0.177, "150 K": 0.262, "200 K": 0.329, "250 K": 0.379, "300 K": 0.415, "400 K": 0.462, "500 K": 0.489, "600 K": 0.505}, "vibrational_entropy_at_300_k_j_per_k_and_mole_of_atoms": 20.2, "zero_point_energy_mev_per_atom": 67.3}, "vibrations": {"method": "Our sums over the same harmonic r²SCAN+rVV10 modes and Allen–Feldman diffusivities of our DFT code, with the cells pooled. A participation ratio is 1 where all atoms share a mode's energy equally.", "known_error": "They weren't checked against measurements. In four cells of various glasses, VASP's wavenumbers agreed within about 5 cm⁻¹ (root mean square). So small a cell describes the lowest band poorly, and overstates a localised mode's participation ratio.", "columns": ["per cent of the modes", "their mean diffusivity in mm²/s", "per cent of the conductivity at 300 K", "their mean participation ratio at Γ", "per cent of the infrared intensity at Γ, by the Born charges of every cell"], "by_wavenumber_per_cm": {"0 to 50": [1.3, 0.948, 5.3, 0.15, 0.2], "50 to 100": [7.5, 0.493, 15.2, 0.27, 1.2], "100 to 150": [10.7, 0.419, 18.0, 0.32, 1.9], "150 to 200": [9.8, 0.398, 15.3, 0.38, 4.0], "200 to 250": [9.3, 0.332, 11.6, 0.4, 6.4], "250 to 300": [8.2, 0.263, 7.8, 0.41, 6.9], "300 to 350": [6.9, 0.221, 5.2, 0.34, 9.4], "350 to 400": [5.5, 0.203, 3.5, 0.28, 9.4], "400 to 450": [5.3, 0.199, 3.1, 0.24, 10.2], "450 to 500": [6.0, 0.234, 3.9, 0.26, 14.3], "500 to 550": [5.9, 0.238, 3.5, 0.26, 9.7], "550 to 600": [5.5, 0.222, 2.8, 0.23, 8.0], "600 to 650": [5.3, 0.217, 2.3, 0.23, 7.4], "650 to 700": [4.8, 0.17, 1.5, 0.17, 4.5], "700 to 750": [4.2, 0.121, 0.8, 0.13, 3.7], "750 to 800": [2.4, 0.078, 0.3, 0.07, 1.9], "800 to 850": [1.1, 0.023, 0.0, 0.03, 0.8], "850 to 900": [0.2, 0.017, 0.0, 0.02, 0.3]}}, "dielectric_response": {"method": "Perturbation theory in r²SCAN+rVV10 by our DFT code, on a shifted 2×2×2 mesh, with the ions' part from the harmonic modes at Γ. One soft mode can dominate that part in a cell, so these are medians over every cell.", "known_error": "These weren't themselves checked against measurements. In 356 oxide cells both constants were a median 2% above those of a method in VASP, whose static constant erred by about 25% against measured oxides. That one was 1.6 to 1.8 times too high for five of nine films with much La or Zr, and only 0.4 to 0.6 of the four highest measured constants, those of Nb₂O₅, SrTa₂O₆, LaLuO₃ and a bismuth borate.", "electronic_dielectric_constant": 4.14, "static_dielectric_constant": 14.1, "mean_born_charges_e": {"Ga": 3.05, "O": -2.05, "Sn": 4.03, "Zn": 2.24}}, "run_times": ["r²SCAN+rVV10 relaxation, perturbation theory with a field and Allen–Feldman sums in our DFT code, 6 runs (98 to 103 atoms): 553 to 718 s each on 16 vCPUs (AMD EPYC)."]}